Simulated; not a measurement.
{"formula": "Li4Al3Ge3O12I", "space_group": "P-43n", "property": "relaxed structure and formation energy", "method": {"name": "r²SCAN", "program": "dft", "known_error": "On oxides and halides in our tests, it missed measured formation enthalpies by 0.07 eV per atom and volumes by 1% on average. Its competing phases and elements may have used any of our builds. Put on one zero, their energies agreed within 0.13 meV per atom in nine of ten, but about one magnetic run in fifty ended in another state."}, "notes": ["A learned potential took the relaxation's first steps, and DFT finished it. No distortion of lower symmetry was looked for, except any that an order of spins or orbitals brings, so the crystal may be unstable against one.", "The values with spin–orbit coupling rest on a further run, with no atom moved. All the others leave it out.", "The hull is built from a list of measured and predicted phases of these elements, in the same method. Most of those were relaxed by a learned potential and then loosely by DFT, which in a few left the potential's cell as it was.", "Our list of phases has no other structure of this formula, so none was compared.", "The gap in r²SCAN is typically 20 to 30% too narrow, by our tests.", "With spin–orbit coupling a gap in r²SCAN is usually too narrow, so it needn't be nearer the real one than the gap without."], "caution": "Some of these results are doubtful; see the notes after them.", "values": {"formation_energy_eV_per_atom": -2.418, "energy_above_hull_meV_per_atom": 0, "cohesive_energy_eV_per_atom": 5.2, "band_gap_eV": 3.91, "gap_is_direct": false, "least_direct_gap_eV": 3.93, "density_g_per_cm3": 3.23, "volume_Å3_per_atom": 14.44, "magnetic_order": "none", "formation_energy_with_spin_orbit_eV_per_atom": -2.416, "band_gap_with_spin_orbit_eV": 3.67, "least_direct_gap_with_spin_orbit_eV": 3.67, "dimensions_of_bonding": 3, "is_polar": false, "nearest_neighbours_Å": {"Al–O": 1.75, "Ge–O": 1.75, "Li–O": 2.0, "Li–I": 2.87}, "neighbours": {"Li": "3 O at 2.00 Å and 1 I at 2.87 Å [LiO₃I tetrahedron]", "Al": "4 O at 1.75 Å [AlO₄ tetrahedron, angles 107 to 114°]", "Ge": "4 O at 1.75 Å [GeO₄ tetrahedron, angles 107 to 114°]", "O": "1 Ge at 1.75 Å, 1 Al at 1.75 Å (Ge–O–Al 123°) and 1 Li at 2.00 Å", "I": "4 Li at 2.87 Å"}, "shortest_distances_of_other_pairs_Å": {"Al–Ge": 3.08, "Li–Al": 3.22, "Li–Ge": 3.22}, "lowest_mixture_of_other_formulas": [{"formula": "LiAlGeO4", "space_group": "R3", "share_of_atoms": 0.913, "formation_energy_eV_per_atom": -2.51, "structure_is_from": "the Materials Project"}, {"formula": "LiI", "space_group": "P6_3mc", "share_of_atoms": 0.087, "formation_energy_eV_per_atom": -1.39, "structure_is_from": "the Materials Project"}], "energy_above_that_mixture_meV_per_atom": -5}, "structure": {"cell": {"a": 8.725}, "sites": [["Li", "8e", 0.1897, 0.1897, 0.1897], ["Al", "6c", 0.25, 0.5, 0], ["Ge", "6d", 0.25, 0, 0.5], ["O", "24i", 0.0926, 0.3602, 0.6404], ["I", "2a", 0, 0, 0]], "relaxed_in": "r²SCAN", "before_relaxation": {"source": "a calculated one from the Materials Project", "space_group": "P-43n", "cell": {"a": 8.718}, "sites": [["Li", "8e", 0.1902, 0.1902, 0.1902], ["Al", "6c", 0.25, 0.5, 0], ["Ge", "6d", 0.25, 0, 0.5], ["O", "24i", 0.0931, 0.3599, 0.6402], ["I", "2a", 0, 0, 0]]}}, "notes_on_the_results": {"notes": ["Through its 3 O and 1 I, Li shares corners with 3 Li (Li–I–Li 109°), 3 Al and 3 Ge. Through its 4 O, Al shares corners with 4 Li and 4 Ge. Through its 4 O, Ge shares corners with 4 Li and 4 Al.", "The formation energy is relative to bcc Li, fcc Al, diamond Ge, O₂ molecules and solid I₂.", "The competing phase LiI in space group P6_3mc has its ions in tetrahedra, and isn't the usual form, which is rock salt.", "The relaxed crystal is itself among the listed phases, one from the Materials Project, and the Materials Project or the COD lists a sample in its space group.", "No moments survive from a start with parallel spins.", "The band gap is indirect, from M to Γ. The least direct gap lies at Γ.", "Its band edges weren't searched for again with spin–orbit coupling, so its gap with that may be too wide."]}, "run_times": {"relaxation_and_ground_state": ["The learned potential PET-MAD, first guess at the structure, which DFT may not use (46 atoms): 19 s on 4 vCPUs (Intel Xeon).", "r²SCAN single point (46 atoms, 3×3×3 k-mesh, spin-polarised): 13 s on 16 vCPUs (AMD EPYC).", "r²SCAN single point, 2 runs (46 atoms): 22 s (3×3×3 k-mesh) and 32 s (54 k-points) on 4 vCPUs (AMD EPYC).", "r²SCAN relaxation (46 atoms, 3×3×3 k-mesh, 4 steps): 13 s on 16 vCPUs (AMD EPYC).", "r²SCAN single point with band energies, 2 runs (46 atoms, 3×3×3 k-mesh): 18 s (bands at 20 k-points) and 25 s (bands at 27 k-points) on 16 vCPUs (AMD EPYC).", "r²SCAN+SOC single point with band energies (46 atoms, 3×3×3 k-mesh, bands at 10 k-points): 44 s on 16 vCPUs (AMD EPYC).", "Together these used 35 vCPU-minutes."]}}